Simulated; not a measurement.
{"formula": "In2Ti2O7", "space_group": "C2/m", "property": "point defect", "of": {"defect": "Al on Ti's site"}, "method": {"name": "HSE06 supercell at one k-point, with the atoms held where r²SCAN left them after a search in PBEsol, and corrected for its size", "program": "VASP 6.6.1, with our DFT code for the band gap and the permittivities, and pydefect 0.10.1 for the correction", "known_error": "Only two deep acceptors' levels were checked, which were 0.06 and 0.13 eV deeper than measured; it binds localised holes less deeply than our study in r²SCAN, by up to 2 eV in the widest gaps."}, "notes": ["Charges from +3 to −1 were calculated, in a supercell of 66 atoms whose images lie 10.4 Å apart. There, at one mean-value k-point, away from Γ, VASP relaxed 15 defect structures with PBEsol, and then, with r²SCAN, the best at each charge that the defect held. A relaxation stops, often at its first step in the second functional, once it is predicted to gain under 4 meV more in the first or 8 meV in the second, and that gain is counted. One that runs out of steps may have up to 50 meV left. The size correction (after Kumagai and Oba) uses a static permittivity of 10.6 to 18.1 by axis.", "This Al has no valence electron left to give once the defect's charge is −1, so at +1 the further holes are on the host's atoms. Only the nearest neighbours are listed, so longer bonds may be left out.", "In such a compound of Ti, HSE06's gap may be too wide as well as too narrow, and the levels' depths err with it.", "The remaining notes are on the crystal's structure and ground state.", "In a wide-gap oxide of Ti, V, Nb, Ta, Mo or W, the gap in r²SCAN is typically 0 to 15% below the measured edge of absorption, by our tests."], "caution": "Some of these results are doubtful; see the notes after them.", "structure": {"cell": {"a": 6.493, "b": 9.064, "c": 5.208, "beta": 100.72}, "sites": [["In", "4g", 0, 0.3117, 0], ["Ti", "4i", 0.2501, 0, 0.3994], ["O", "2c", 0, 0, 0.5], ["O", "4i", 0.429, 0, 0.7271], ["O", "8j", 0.2322, 0.1699, 0.2062]], "relaxed_in": "r²SCAN", "starting_structure": "a calculated one, made by putting other elements into a structure from the Materials Project or the Crystallography Open Database and relaxing it with the learned potential PET-OMat"}, "values": {"host_band_gap_eV": 4.86, "stable_charges": [2, 1, -1], "transition_levels": [{"charges": "+2/+1", "above_valence_band_eV": 0.95, "below_conduction_band_eV": 3.91}, {"charges": "+1/-1", "above_valence_band_eV": 1.3, "below_conduction_band_eV": 3.56}]}, "ground_state": {"method": "r²SCAN", "program": "our DFT code", "energy_above_hull_meV_per_atom": 33, "magnetic_order": "none"}, "notes_on_the_results": {"notes": ["VASP then ran HSE06 on five of the defect's structures and on the perfect cell, with the atoms held. Those are the states that were stable in r²SCAN or might become so, and the hybrid hasn't tested any other charge. The valence-band top is the perfect cell's highest level, moved by r²SCAN's step from its k-point to the true top, and the gap of 4.9 eV is HSE06's by our DFT code.", "As the Fermi level rises through the gap, the defect's charge goes from +2 to +1, then −1. (+2/+1) lies 0.95 eV above the valence-band top and 3.91 eV below the conduction-band bottom. (+1/−1) lies 1.30 eV above the valence-band top and 3.56 eV below the conduction-band bottom. It takes more than one electron at once (negative U), and there the charge 0 lies 0.52 eV higher.", "Counting from the valence-band top, the study from r²SCAN's energies, in the same gap, has (+2/+1) at 0.86 eV; (+1/0) at 1.16 eV; (0/−1) at 1.22 eV. That study's energy at a charge of 0 isn't plain r²SCAN's, whose self-interaction tends to spread a carrier. The trapped hole's energy is taken from its orbital, as calculated in the same structure without that carrier.", "At a charge of −1, it has 4 O at 1.78 to 1.82 Å, where Ti had 4 O at 1.80 to 1.88 Å. At a charge of +1, it has 5 O at 1.74 to 1.89 Å, where Ti had 4 O at 1.80 to 1.88 Å, and lies 0.3 Å off the site, and one O atom has moved 1.0 Å off its site, and two O have formed a bond of 1.52 Å. At a charge of +2, with one unpaired electron and 92% of the atoms' spin on two O, it has 5 O at 1.71 to 1.95 Å, where Ti had 4 O at 1.80 to 1.88 Å, and lies 0.4 Å off the site, and one O atom has moved 1.2 Å off its site, and two O have formed a bond of 1.38 Å.", "At a charge of +2, HSE06 leaves a force of 1.9 eV/Å, net of any in the perfect cell, on an atom, so that state might gain up to some tenths of an eV by relaxing. With self-interaction taken out, the study in r²SCAN traps a hole 1.22 eV from the valence-band top, at a charge of 0. Methods can differ by half an eV or more on such a carrier, even on one structure."]}, "run_times": {"this_property": ["Our DFT code, r²SCAN single point (11 atoms, 64 k-points): 7 s on 4 vCPUs (AMD EPYC).", "Our DFT code, HSE06 single point with band energies (11 atoms, 36 k-points, bands at 5 k-points): 35 s on 16 vCPUs (AMD EPYC).", "Our DFT code, r²SCAN single point with band energies (11 atoms, 144 k-points, bands at 4 k-points): 9 s on 4 vCPUs (AMD EPYC).", "Our DFT code, r²SCAN DFPT Γ-point phonons, permittivity and Born charges with their ground state (11 atoms, 64 k-points, further k-points of its own for the field's response): 20 s on 16 vCPUs (AMD EPYC).", "pydefect, finite-size charge corrections, 28 runs: 2 to 3 s each on 4 vCPUs, summing to 64 s.", "Its runs, timed or not, include those on the perfect crystal, and the semilocal search for the defect's structures."]}}